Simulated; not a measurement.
{"formula": "SiC", "space_group": "P6_3mc", "property": "point defect", "of": {"defect": "interstitial Na"}, "method": {"name": "r²SCAN supercell at one k-point, searched from several starting structures in PBEsol, corrected for its size, and set against HSE06's band edges, with the energies of the states that are stable or nearly so from a larger supercell of 184 atoms", "program": "VASP 6.6.1, with our DFT code for the band edges and the permittivity, and pydefect 0.10.1 for the correction", "known_error": "This sort of defect wasn't checked systematically, but donors' levels deeper than 0.1 eV were 0.4 eV from measured ones on average, and anion vacancies' 0.6 eV; formation energies were 0.5 eV off for Schottky and Frenkel pairs, nearly all in halides, and a like calculation of neutral oxygen vacancies was 0.8 eV off; those tests had no larger supercell."}, "notes": ["Charges from +1 to −1 were calculated, in a supercell of 96 atoms whose images lie 10.1 Å apart. There, at one mean-value k-point, away from Γ, VASP relaxed 14 defect structures with PBEsol, and then, with r²SCAN, the best at each charge that the defect held. A relaxation stops, often at its first step in the second functional, once it is predicted to gain under 4 meV more in the first or 8 meV in the second, and that gain is counted. One that runs out of steps may have up to 50 meV left. The size correction (after Kumagai and Oba) uses a static permittivity of 9.8 to 10.4 by axis.", "Only its likeliest places were calculated, so a lower one may have been missed. Only the nearest neighbours are listed, so longer bonds may be left out. HSE06 often makes so wide a gap too narrow, by a few tenths of an eV or, in the widest, by over 2 eV, so levels may lie further from one edge or both than is given, and one just inside the true gap may be missed. The edges' error also passes into the formation energies of charged states, and of those with a shallow or localised carrier.", "The remaining notes are on the crystal's structure and ground state.", "A crystal with this formula and space group has been made, but this one began from another, predicted structure, and needn't have the same arrangement of atoms.", "The gap in r²SCAN is typically 20 to 30% too narrow, by our tests."], "values": {"host_band_gap_eV": 3.14, "stable_charges": [1, 0], "transition_levels": [{"charges": "+1/0", "above_valence_band_eV": 3.09, "below_conduction_band_eV": 0.05, "kind": "shallow donor"}], "formation_energy_with_fermi_level_at_valence_band_top_eV": {"+1": 3.88, "0": 6.97}, "formation_energy_with_fermi_level_in_mid_gap_eV": 5.45, "growth_for_these_energies": {"favours_the_defect": "most", "chemical_potentials_from_elements_at_0_K_eV": {"Na": 0.0}, "in_equilibrium_with": ["elemental Na"]}}, "structure": {"cell": {"a": 3.078, "c": 10.076}, "sites": [["Si", "2a", 0, 0, 0], ["Si", "2b", "1/3", "2/3", 0.2501], ["C", "2a", 0, 0, 0.1874], ["C", "2b", "1/3", "2/3", 0.4381]], "relaxed_in": "r²SCAN", "starting_structure": "a calculated one from the Alexandria database"}, "ground_state": {"method": "r²SCAN", "program": "our DFT code", "energy_above_hull_meV_per_atom": 0, "magnetic_order": "none"}, "notes_on_the_results": {"notes": ["Aligned by the mean electrostatic potential, HSE06's valence-band top lies 0.49 eV below r²SCAN's, and its conduction-band bottom 0.04 eV above r²SCAN's, whose gap is 2.61 eV with the supercell's settings. Unless it is said below, a deep level stays put while those edges move, so its depth changes by that edge's shift.", "With r²SCAN, VASP also relaxed the states that are stable or nearly so in a larger supercell, of 184 atoms whose images lie 13.0 Å apart, and corrected them likewise. That changed their energies by −0.02 eV at +1. The results include those changes, while the structures and any other state's energy are the first cell's. Counting from the valence-band top, the first cell alone gave (+1/0) shallow, about 0.049 eV from the conduction-band bottom by a hydrogen-like model.", "The level (+1/0) is shallow: no deeper state of its electron was found by a search that began in PBEsol, and a hydrogen-like model with a calculated band mass of 0.35 free-electron masses binds it by roughly 0.049 eV.", "At a charge of +1, it has 6 C at 2.09 to 2.37 Å and 6 Si at 2.18 to 2.47 Å.", "The functionals r²SCAN and HSE06 agree that this defect can turn positive (a donor level), and that it is stable at a charge of +1 and 0. A level counts here however deep it is, and needn't dope the crystal. The one level that can be compared is (+1/0): r²SCAN and HSE06 make it shallow by the same hydrogen-like model, and differ by under 1% of the gap. These results aren't independent: the hybrid starts from r²SCAN's structures and spins and tries no other charge, and r²SCAN takes HSE06's band edges. The defect wasn't calculated in DD-RSH-CAM.", "Across a series of dopants between the atoms in this crystal, r²SCAN, HSE06 and DD-RSH-CAM mostly agree on the trend of the levels that all three give as values. Among 19 dopants, 210 pairs of those levels have the same charges and lie at least 5% of the gap apart in some functional, and all three put 181 of these pairs in the same order. That leaves out any level that one of them doesn't settle, on which they may agree less. On whether a dopant can turn positive, negative, both or neither anywhere in the gap, they agree for 19 of the 19 whose stable charges all three give."]}, "run_times": {"this_property": ["Our DFT code, r²SCAN single point (8 atoms, 192 k-points): 10 s on 4 vCPUs (Intel Xeon).", "Our DFT code, HSE06 single point with band energies (8 atoms, 192 k-points, bands at 2 k-points): 10 s on 16 vCPUs (Intel Xeon).", "Our DFT code, r²SCAN single point with band energies (8 atoms, 300 k-points, bands at 4 k-points): 7 s on 4 vCPUs (Intel Xeon).", "Our DFT code, r²SCAN DFPT Γ-point phonons, permittivity and Born charges with their ground state (8 atoms, 192 k-points, further k-points of its own for the field's response): 13 s on 16 vCPUs (Intel Xeon).", "pydefect, finite-size charge corrections, 15 runs: 1 to 3 s each on 4 vCPUs (AMD EPYC), summing to 31 s.", "Its runs, timed or not, include those on the perfect crystal, and any on an element, but not those behind its hull of competing phases."]}}